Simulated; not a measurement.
{"formula": "MgCuAl3", "space_group": "P2_1/m", "property": "optical response and colour of a metal", "method": {"name": "r²SCAN", "program": "dft", "known_error": "In our tests on 21 metals, its reflectance near 633 nm missed the measured one by 4 percentage points in the median, but by 19 to 28 in copper, TiN and AuAl₂, and in an earlier test by 38 in VN."}, "notes": ["The spectrum is that of independent particles, without local fields or spin–orbit coupling. The free electrons' damping isn't calculated, but taken as 0.1 eV. The transitions between bands are smeared by 0.1 eV, and their lifetimes, which would smooth peaks and dips, are left out.", "A reflectance is a flat surface's at normal incidence, and the colour is that of its mirror reflection in daylight. They and ε are means over polarisations. The film is free-standing and has that mean ε, and the sunlight is AM1.5G. The sphere is far smaller than the wavelength, and a value for a range is a mean over photon energy.", "r²SCAN puts the filled d bands of Cu too high, so any transitions from them begin too low, in a true metal by some tenths of an eV.", "The lowest plasmon is taken as the first energy at which ε₁ rises through zero with an ε₂ under 2, or under 5 if that zero is sharp. The strongest peak of energy loss can lie far higher. Over 8 eV ε₁ often grazes zero, so the plasmon can be many eV wide, and another zero could have counted. Its energy hasn't been tested against measurement."], "values": {"unscreened_plasma_energy_of_free_electrons_eV": 6.56, "least_unscreened_plasma_energy_over_polarisations_eV": 5.58, "polarisation_of_plasmon_and_onset": "in the direction in which the crystal conducts best", "lowest_plasmon_eV": 14.92, "interband_onset_eV": null, "reflectance_percent": {"450 nm": 81, "550 nm": 79, "633 nm": 79, "650 nm": 80}, "permittivity_at_633_nm": {"ε1": -29, "ε2": 28}, "interband_ε2": {"0.5 eV": 122, "0.75 eV": 140, "1 eV": 98, "1.25 eV": 60, "1.5 eV": 45, "2 eV": 27, "3 eV": 11, "5 eV": 3.2}, "plasmonic_quality_−ε1/ε2_at_633_nm": 1.1, "colour_CIELAB": {"L*": 91, "a*": 0, "b*": -1, "C*": 2}, "sunlight_absorbed_by_an_opaque_piece_percent": 19, "daylight_through_a_10_nm_film_percent": 11, "width_of_hyperbolic_range_eV": 0.0, "absorption_of_a_small_sphere_in_water_um2_per_um3": {"400 to 700 nm": 6.2, "700 to 1350 nm": 1.7}, "mean_interband_ε2_from_800_to_2500_nm": 92}, "structure": {"cell": {"a": 6.848, "b": 3.057, "c": 8.041, "beta": 108}, "sites": [["Mg", "2e", 0.1532, 0.25, 0.1631], ["Cu", "2e", 0.4916, 0.25, 0.7501], ["Al", "2e", 0.0868, 0.25, 0.6487], ["Al", "2e", 0.6699, 0.25, 0.5051], ["Al", "2e", 0.6791, 0.25, 0.0786]], "relaxed_in": "r²SCAN", "starting_structure": "a calculated one from the Alexandria database"}, "ground_state": {"method": "r²SCAN", "program": "dft", "energy_above_hull_meV_per_atom": 75, "magnetic_order": "none"}, "notes_on_the_results": {"notes": ["The free electrons' plasma energy is 6.56 eV (7.2 along b, 6.8 at 37° from a and 5.6 at 19° from c). The plasmon is given for light polarised in the direction in which the crystal conducts best. With the transitions between bands, the lowest plasmon lies at 14.92 eV, where that polarisation's ε₁ rises through zero and ε₂, with the free electrons' part, is 0.26.", "For light polarised in the direction in which the crystal conducts best, the ε₂ of the transitions between bands is already over 1 at 0.3 eV, the lowest energy that is looked at, so no onset is given. A clear window, in which it stays under 1 just above the plasmon, is looked for only where the plasmon lies under 5 eV.", "At 633 nm, by axis, ε is −36 + 27i nearly perpendicular to the bc plane, −35 + 27i along b and −17 + 29i at 6° from c. Depending on the polarisation, the reflectance runs from 71 to 83%, a contrast of 12 points.", "The absorption of a small sphere of it in water has no strong, clear peak between 0.5 and 5 eV, but rises to 84 μm² per μm³ by 5 eV. The sphere's plasmon needs ε₁ near −3.5 and a small ε₂.", "From 0.58 eV to 0.73 eV, ε₁ is negative for one polarisation and positive for another. But to count as hyperbolic it has to be larger in size than ε₂ in both, and no such range is 0.05 eV wide. Within that stretch it comes nearest at 0.64 eV, where ε is −92 + 136i along b and 16 + 151i at 35° from a.", "The remaining notes are on the crystal's structure and ground state.", "Another structure of this formula, one from Alexandria in space group Pnma, lies 34 meV per atom below the crystal."]}, "run_times": {"this_property": ["r²SCAN single point with independent-particle optics (10 atoms, 360 k-points, 180-point k-mesh for the optics, 89 bands, k·p interpolation between the k-points): 1.9 min on 4 vCPUs (Intel Xeon)."]}}